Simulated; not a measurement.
{"formula": "Bi2SF4", "space_group": "P4_2/mnm", "property": "phonon spectrum", "method": {"name": "harmonic phonons by finite displacements in r²SCAN", "program": "Our DFT code for the forces and phonopy 4.13 for the interpolation, with our own scripts for the force constants and sums", "known_error": "In our tests of r²SCAN, 11 of 136 crystals with a measured structure had an imaginary mode, and in 7 crystals whose lowest mode was at 20i to 73i cm⁻¹, VASP's lay within 9 cm⁻¹ of it."}, "notes": ["The force constants are from frozen waves at 7 distinct wavevectors, on a superlattice that is at least 15 Å across.", "The LO–TO splitting is from Born charges and ε∞ found by perturbation theory in our DFT code with r²SCAN.", "The zone's boundary is listed only where a wave doubles the cell.", "The dispersion's lines are in the reciprocal axes of the conventional cell, and run from Γ up to the wave that doubles the primitive cell. A point with * is interpolated, which is least sure for the lowest branches, and can make a real mode imaginary. At ζ = 0 the longitudinal modes have their shift for that direction.", "A negative frequency is an imaginary one.", "The vibrations are calculated without spin–orbit coupling, which can shift them with such heavy atoms.", "The remaining notes are on the crystal's structure and ground state.", "Without spin–orbit coupling, the gap in r²SCAN of a compound of Pb, Bi or Po can be far wider than the real one, as it is in PbTe and Bi₂Te₃.", "With spin–orbit coupling a gap in r²SCAN is usually too narrow, so it needn't be nearer the real one than the gap without."], "caution": "Some of these results are doubtful; see the notes after them.", "structure": {"cell": {"a": 7.305, "c": 3.895}, "sites": [["Bi", "4f", 0.2839, 0.2839, 0], ["S", "2a", 0, 0, 0], ["F", "8i", 0.1642, 0.5899, 0]], "relaxed_in": "r²SCAN", "starting_structure": "a calculated one from the Alexandria database"}, "values": {"has_imaginary_modes": true, "most_imaginary_frequency_cm-1": -89, "most_imaginary_at": "Γ", "highest_frequency_cm-1": 394, "optical_frequencies_at_gamma_cm-1": [-89, -89, -70, -31, 22, 31, 31, 59, 112, 112, 125, 143, 167, 170, 178, 178, 203, 203, 203, 204, 207, 207, 219, 229, 230, 256, 256, 257, 263, 263, 282, 292, 292, 312, 315, 347, 347, 374, 394], "frequencies_at_zone_boundary_cm-1": {"M": [-80, -80, -38, -38, 33, 33, 69, 69, 80, 80, 104, 104, 117, 117, 127, 127, 150, 150, 171, 171, 218, 218, 230, 230, 231, 231, 231, 231, 252, 252, 259, 259, 278, 278, 295, 295, 335, 335, 359, 359, 392, 392], "R": [-51, -51, 43, 43, 64, 64, 76, 76, 113, 113, 143, 143, 145, 145, 168, 168, 169, 169, 185, 185, 192, 192, 197, 197, 207, 207, 220, 220, 222, 222, 258, 258, 260, 260, 309, 309, 309, 309, 361, 361, 366, 366], "X": [-38, -38, 31, 31, 32, 32, 67, 67, 92, 92, 98, 98, 124, 124, 130, 130, 176, 176, 187, 187, 210, 210, 221, 221, 227, 227, 246, 246, 249, 249, 255, 255, 279, 279, 298, 298, 334, 334, 359, 359, 380, 380], "A": [26, 26, 41, 41, 51, 51, 60, 60, 140, 140, 141, 141, 146, 146, 175, 175, 180, 180, 183, 183, 187, 187, 193, 193, 204, 204, 226, 226, 231, 231, 248, 248, 259, 259, 298, 298, 338, 338, 352, 352, 356, 356], "Z": [35, 35, 56, 56, 62, 62, 71, 71, 127, 127, 131, 131, 138, 138, 167, 167, 171, 171, 177, 177, 190, 190, 201, 201, 202, 202, 232, 232, 239, 239, 248, 248, 288, 288, 290, 290, 294, 294, 353, 353, 381, 381]}, "dispersion_cm-1": {"(ζ, 0, 0)": {"ζ = 0": [-89, -70, -31, 0, 0, 0, 22, 31, 31, 59, 103, 112, 125, 143, 167, 170, 178, 178, 198, 203, 203, 204, 207, 207, 219, 229, 230, 252, 256, 257, 263, 263, 276, 282, 292, 312, 315, 327, 347, 364, 374, 394], "ζ = 1/4*": [-50, -49, -36, 29, 30, 33, 35, 41, 51, 60, 110, 110, 120, 137, 142, 156, 181, 182, 188, 192, 196, 208, 217, 223, 225, 229, 232, 243, 254, 255, 258, 275, 277, 278, 282, 310, 326, 331, 351, 364, 375, 389], "ζ = 1/2": [-38, -38, 31, 31, 32, 32, 67, 67, 92, 92, 98, 98, 124, 124, 130, 130, 176, 176, 187, 187, 210, 210, 221, 221, 227, 227, 246, 246, 249, 249, 255, 255, 279, 279, 298, 298, 334, 334, 359, 359, 380, 380]}, "(ζ, ζ, 0)": {"ζ = 0": [-89, -70, -31, 0, 0, 0, 22, 31, 31, 59, 103, 112, 125, 143, 167, 170, 178, 178, 198, 203, 203, 204, 207, 207, 219, 229, 230, 252, 256, 257, 263, 263, 276, 282, 292, 312, 315, 327, 347, 364, 374, 394], "ζ = 1/4*": [-71, -46, -33, 27, 36, 43, 48, 54, 63, 65, 108, 110, 118, 132, 142, 148, 150, 171, 175, 203, 209, 211, 215, 224, 224, 229, 240, 240, 252, 254, 260, 265, 276, 281, 282, 308, 330, 337, 355, 363, 379, 387], "ζ = 1/2": [-80, -80, -38, -38, 33, 33, 69, 69, 80, 80, 104, 104, 117, 117, 127, 127, 150, 150, 171, 171, 218, 218, 230, 230, 231, 231, 231, 231, 252, 252, 259, 259, 278, 278, 295, 295, 335, 335, 359, 359, 392, 392]}, "(0, 0, ζ)": {"ζ = 0": [-89, -89, -31, 0, 0, 0, 22, 31, 31, 59, 112, 112, 125, 143, 167, 170, 178, 178, 203, 203, 203, 204, 207, 207, 219, 222, 230, 256, 256, 257, 263, 263, 282, 292, 292, 312, 315, 347, 347, 349, 374, 394], "ζ = 1/4*": [-56, -56, 31, 33, 33, 45, 88, 88, 90, 92, 108, 121, 121, 122, 165, 174, 175, 175, 175, 179, 179, 202, 212, 216, 216, 217, 235, 240, 240, 242, 248, 248, 285, 297, 297, 297, 303, 330, 353, 353, 379, 387], "ζ = 1/2": [35, 35, 56, 56, 62, 62, 71, 71, 127, 127, 131, 131, 138, 138, 167, 167, 171, 171, 177, 177, 190, 190, 201, 201, 202, 202, 232, 232, 239, 239, 248, 248, 288, 288, 290, 290, 294, 294, 353, 353, 381, 381]}}, "density_of_states": {"bin_width_cm-1": 20, "percent_of_modes": [1, 5, 4, 5, 3, 6, 5, 5, 6, 8, 8, 9, 7, 3, 6, 2, 3, 5, 4, 1], "percent_imaginary": 4.1}, "mean_frequency_cm-1": null, "zero_point_energy_meV_per_atom": null, "vibrational_entropy_J_per_K_mol_atoms": null, "isochoric_heat_capacity_J_per_K_mol_atoms": null}, "ground_state": {"method": "r²SCAN", "program": "our DFT code", "energy_above_hull_meV_per_atom": 52, "magnetic_order": "none"}, "notes_on_the_results": {"notes": ["There are imaginary modes at 5 of the 7 wavevectors that were calculated. The lowest calculated mode is 89i cm⁻¹ at Γ. It has 45% of its kinetic energy on S, 29% on Bi and 26% on F, and moves the atoms mostly perpendicular to c. S moves furthest. So the crystal would distort at 0 K, unless zero-point motion prevents it. Heat can make such a structure stable, which harmonic phonons can't show.", "The optical frequencies at Γ are without the shift of the longitudinal modes, which takes none above the highest.", "The sums over the modes don't count as values, since they need every mode to be real. With every imaginary mode, which is 4.1% of all, taken as a real one of the same size, the sums over the zone give a mean frequency of 192 cm⁻¹, a zero-point energy of 35.6 meV per atom, and at 298 K an entropy of 33.3 and a heat capacity of 22.9 J/(K·mol of atoms)."]}, "run_times": {"this_property": ["Our DFT code, r²SCAN single point (14 atoms, 128 k-points): 15 s on 4 vCPUs (Intel Xeon).", "Our DFT code, r²SCAN single point, 43 runs: from 9 s (14 atoms, 128 k-points) to 1.9 min (56 atoms, 32 k-points) on 16 vCPUs (Intel Xeon), summing to 32 min.", "Our DFT code, r²SCAN DFPT permittivity and Born charges with their ground state (14 atoms, 72 k-points, 396-point k-mesh for the density and further k-points of its own for the field's response): 60 s on 16 vCPUs (Intel Xeon).", "phonopy, phonon spectrum and thermal properties from given force constants (14 atoms): 3 s on 4 vCPUs (AMD EPYC).", "phonopy, phonon density of states from given force constants (14 atoms): 2 s on 4 vCPUs (AMD EPYC).", "phonopy, phonon dispersion from given force constants (14 atoms): 1 s on 4 vCPUs (AMD EPYC).", "Together these used 8.7 vCPU-hours."]}}